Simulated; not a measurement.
{"formula": "NbAu4Zn", "space_group": "P4/mmm", "property": "plasma frequency and Fermi velocity", "method": {"name": "r²SCAN", "program": "The DFT code and BoltzTraP2 26.3.1", "known_error": "In our tests on 28 metals, its plasma frequencies missed the measured ones by 13% in the median and were mostly too high, most of all in the magnets Fe and FeSn, at 1.7 and 2.6 times the measured."}, "notes": ["BoltzTraP2 interpolated the bands from 198 irreducible k-points. The sums over the Fermi surface are at 300 K, without spin–orbit coupling. The plasma frequency is Drude's, unscreened. All electrons are taken to have one mean free path λ, which isn't calculated. Correlations that make electrons heavier are left out."], "values": {"plasma_frequency_eV": 6.59, "rms_fermi_velocity_1e5_m_per_s": 7.69, "resistivity_times_mean_free_path_1e-16_ohm_m2": 9.61, "lowest_plasma_frequency_eV": 5.08, "highest_plasma_frequency_eV": 7.23, "resistivity_times_mean_free_path_along_best_axis_1e-16_ohm_m2": 8.17, "resistivity_times_mean_free_path_along_worst_axis_1e-16_ohm_m2": 14.9}, "structure": {"cell": {"a": 2.955, "c": 11.591}, "sites": [["Nb", "1a", 0, 0, 0], ["Au", "2g", 0, 0, 0.3516], ["Au", "2h", 0.5, 0.5, 0.1689], ["Zn", "1d", 0.5, 0.5, 0.5]], "relaxed_in": "r²SCAN", "starting_structure": "a calculated one from the Alexandria database"}, "ground_state": {"method": "r²SCAN", "program": "dft", "energy_above_hull_meV_per_atom": 9, "magnetic_order": "none"}, "notes_on_the_results": {"notes": ["The plasma frequency is 7.23 eV in the ab plane and 5.08 along c, with a root mean square of 6.59. On their own k-mesh, these sums have 0.48 states per eV and atom at the Fermi level.", "The resistivity times λ is 8.17 × 10⁻¹⁶ Ω m² in the ab plane and 14.9 along c, with a harmonic mean of 9.61."]}, "run_times": {"this_property": ["r²SCAN single point with band energies, 3 runs (6 atoms, 484 k-points): from 11 s (bands at 84 k-points) to 19 s (bands at 198 k-points) on 4 vCPUs (AMD EPYC), summing to 45 s.", "BoltzTraP2, band interpolation and Boltzmann transport, 2 runs (6 atoms, 6 bands): 9 s (84 irreducible k-points) and 12 s (198 irreducible k-points) on 4 vCPUs (AMD EPYC).", "Together these used 4.4 vCPU-minutes."]}}